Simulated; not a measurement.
{"formula": "LaMg4Ag5", "space_group": "P4/mmm", "property": "optical response and colour of a metal", "method": {"name": "r²SCAN", "program": "dft", "known_error": "In our tests on 21 metals, its reflectance near 633 nm missed the measured one by 4 percentage points in the median, but by 19 to 28 in copper, TiN and AuAl₂, and in an earlier test by 38 in VN."}, "notes": ["The spectrum is that of independent particles, without local fields or spin–orbit coupling. The free electrons' damping isn't calculated, but taken as 0.1 eV. The transitions between bands are smeared by 0.1 eV, and their lifetimes, which would smooth peaks and dips, are left out.", "A reflectance is a flat surface's at normal incidence, and the colour is that of its mirror reflection in daylight. They and ε are means over polarisations. The film is free-standing and has that mean ε, and the sunlight is AM1.5G. The sphere is far smaller than the wavelength, and a value for a range is a mean over photon energy. The dip is the lowest clear local minimum from 390 to 750 nm, and its place is only rough.", "r²SCAN puts the filled d bands of Ag too high, so any transitions from them begin too low, in a true metal by some tenths of an eV. r²SCAN misplaces the f levels of La, so the transitions from or to them are unreliable.", "The lowest plasmon is taken as the first energy at which ε₁ rises through zero with an ε₂ under 2, or under 5 if that zero is sharp. The strongest peak of energy loss can lie far higher. Over 8 eV ε₁ often grazes zero, so the plasmon can be many eV wide, and another zero could have counted. Its energy hasn't been tested against measurement."], "values": {"unscreened_plasma_energy_of_free_electrons_eV": 6.11, "least_unscreened_plasma_energy_over_polarisations_eV": 4.91, "polarisation_of_plasmon_and_onset": "across c", "lowest_plasmon_eV": 9.03, "interband_onset_eV": null, "reflectance_percent": {"450 nm": 77, "550 nm": 73, "633 nm": 71, "650 nm": 71}, "permittivity_at_633_nm": {"ε1": -14, "ε2": 16}, "dip_in_reflectance": {"wavelength_nm": 630, "reflectance_percent": 71}, "interband_ε2": {"0.5 eV": 103, "0.75 eV": 50, "1 eV": 28, "1.25 eV": 19, "1.5 eV": 16, "2 eV": 16, "3 eV": 4.4, "5 eV": 3.2}, "plasmonic_quality_−ε1/ε2_at_633_nm": 0.86, "colour_CIELAB": {"L*": 88, "a*": 0, "b*": -3, "C*": 3}, "sunlight_absorbed_by_an_opaque_piece_percent": 22, "daylight_through_a_10_nm_film_percent": 25, "width_of_hyperbolic_range_eV": 0.0, "absorption_of_a_small_sphere_in_water_um2_per_um3": {"400 to 700 nm": 16, "700 to 1350 nm": 3.2}, "mean_interband_ε2_from_800_to_2500_nm": 37}, "structure": {"cell": {"a": 3.358, "c": 17.459}, "sites": [["La", "1a", 0, 0, 0], ["Mg", "2g", 0, 0, 0.2215], ["Mg", "2g", 0, 0, 0.4078], ["Ag", "1d", 0.5, 0.5, 0.5], ["Ag", "2h", 0.5, 0.5, 0.1323], ["Ag", "2h", 0.5, 0.5, 0.3158]], "relaxed_in": "r²SCAN", "starting_structure": "a calculated one from the Alexandria database"}, "ground_state": {"method": "r²SCAN", "program": "dft", "energy_above_hull_meV_per_atom": 42, "magnetic_order": "none"}, "notes_on_the_results": {"notes": ["The free electrons' plasma energy is 6.11 eV (6.6 across c and 4.9 along c). The plasmon is given for light polarised across c, where the crystal conducts best. With the transitions between bands, the lowest plasmon lies at 9.03 eV, where that polarisation's ε₁ rises through zero and ε₂, with the free electrons' part, is 1.2.", "For light polarised across c, the ε₂ of the transitions between bands is already over 1 at 0.3 eV, the lowest energy that is looked at, so no onset is given. A clear window, in which it stays under 1 just above the plasmon, is looked for only where the plasmon lies under 5 eV.", "The absorption of a small sphere of it in water has no strong, clear peak between 0.5 and 5 eV, but rises to 134 μm² per μm³ by 5 eV. The sphere's plasmon needs ε₁ near −3.5 and a small ε₂."]}, "run_times": {"this_property": ["r²SCAN single point with independent-particle optics (10 atoms, 324 k-points, 162-point k-mesh for the optics, 145 bands, k·p interpolation between the k-points): 83 s on 4 vCPUs (AMD EPYC)."]}}